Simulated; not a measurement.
{"formula": "AuAl2", "space_group": "Fm-3m", "property": "dilute substitutional solute", "of": {"solute": "Si"}, "method": {"name": "r²SCAN supercell, relaxed in a fixed cell and corrected for its strain", "program": "dft", "known_error": "In pure non-magnetic metals, plain r²SCAN missed 22 measured heats of solution by 0.13 eV on average and up to 0.5, 32 changes of volume by 0.6 Å³ and up to 3.8, with transition metals' the worst, and 18 bindings with a vacancy by 0.07 eV and up to 0.2, and all three heats at saturation were 0.3 to 0.7 eV too high; no compound was checked."}, "notes": ["One atom of Si took the place of one of Au or Al in a supercell of 48 atoms that repeats every 10.4 Å, and the atoms were relaxed in the fixed cell. Each of two unlike sites was calculated.", "The values leave out spin–orbit coupling."], "structure": {"cell": {"a": 6.01}, "sites": [["Au", "4a", 0, 0, 0], ["Al", "8c", 0.25, 0.25, 0.25]], "relaxed_in": "r²SCAN", "starting_structure": "a measured one from the Crystallography Open Database"}, "values": {"replaces": "Au", "heat_of_solution_from_its_element_eV": -0.18, "chemical_potential_of_the_replaced_atom_for_that_heat_from_its_element_eV": -1.45, "heat_of_solution_at_saturation_eV": -0.18, "change_of_volume_Å3_per_solute_atom": -2.6, "strongest_binding_with_a_neighbouring_vacancy_that_is_not_rare_at_that_chemical_potential_eV": -0.06, "that_vacancy_is_of": "Au"}, "ground_state": {"method": "r²SCAN", "program": "dft", "energy_above_hull_meV_per_atom": 0, "magnetic_order": "none"}, "notes_on_the_results": {"notes": ["Its heat of solution on Au is −0.18 eV, counted from Si (space group Fd-3m), so dissolving it gives off heat. That is for the growth of the host that favours the solute most, with a chemical potential, counted from the element at 0 K, of −1.45 eV for Au, in equilibrium with elemental Al. The heat would be 0.21 eV on Al, in the growth that favours each. So those differences needn't be site preferences. The Si prefers the site of Au to that of Al by 1.01 eV where the host is grown poorest in Au, and the site of Al to that of Au by 0.88 eV where it is poorest in Al. None of the compounds of Si that were calculated would form first in that growth, so the heat at saturation is the same. With little or no cost even then, it may dissolve far beyond the dilute limit, or form a compound that isn't listed.", "With the Si on Au, relaxing moves the nearest atoms: 8 Al by under 0.01 Å. The Si stays on the site, and as nearest neighbours has 8 Al at 2.61 Å. By the cell's stress and the host's bulk modulus, each atom of Si would shrink the crystal by 2.6 Å³, or 14% of a mean atom's volume. This state has no moments, and no run started with one on the solute.", "On Al the Si would change the volume by −2.5 Å³, and has 4 Au at 2.56 Å and 6 Al at 3.03 Å.", "Its binding energy with a vacancy of Au at 4.25 Å is −0.06 eV, so they repel. There the Si, which is on Au, hardly moves towards the empty site or away. With other neighbours it is 0.33 eV for Al at 2.60 Å. Each is counted from the solute and the vacancy in cells of their own, with every cell corrected for its strain. A lone vacancy takes 1.44 eV on Au and 1.89 eV on Al, in the growth for which the heat of solution is given. The vacancies' order may differ at other chemical potentials. No other form of a vacancy was sought, such as one in which another element's atom has moved in or two neighbours have bonded, and that can be much cheaper. A kind that takes over 0.3 eV more than the cheapest is rare, and its binding doesn't count.", "No site between the atoms was calculated. Each cell without a vacancy was relaxed again after the Si had been pushed 0.3 Å off its place, so that no symmetry could hold it. That gained no more than 0.02 eV. The cells with a vacancy kept their starting symmetry. A lower form may still have been missed. Zero-point motion and the entropy of vibrations are left out."]}, "run_times": {"this_property": ["Choice of a supercell: 4 s on 16 vCPUs (Intel Xeon).", "r²SCAN single point, 3 runs (3 atoms, 3,456 k-points): 5 to 6 s each on 4 vCPUs (AMD EPYC), summing to 17 s.", "r²SCAN single point, 6 runs (6×6×6 k-mesh): from 17 s (48 atoms) to 96 s (47 atoms) on 16 vCPUs, summing to 4.3 min.", "r²SCAN relaxation in a fixed cell, 14 runs (3×3×3 k-mesh): from 10 s (48 atoms, 4 steps) to 3.2 min (48 atoms, 5 steps) on 16 vCPUs, summing to 9.8 min.", "Together these used 3.8 vCPU-hours.", "Its runs, timed or not, include those on the perfect crystal, but not any shared ones behind its elements' energies and its competing phases."]}}